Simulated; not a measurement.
{"formula": "CuMg2InS4", "space_group": "I-42m", "property": "point defect", "of": {"defect": "Mg vacancy"}, "method": {"name": "HSE06 supercell at one k-point, with the atoms held where r²SCAN left them after a search in PBEsol, and corrected for its size", "program": "VASP 6.6.1, with our DFT code for the band gap and the permittivities, and pydefect 0.10.1 for the correction"}, "notes": ["Charges from +4 to −2 were calculated, in a supercell of 48 atoms whose images lie 10.5 Å apart. There, at one mean-value k-point, away from Γ, VASP relaxed 27 defect structures with PBEsol, and then, with r²SCAN, the best at each charge that the defect held. A relaxation stops, often at its first step in the second functional, once it is predicted to gain under 4 meV more in the first or 8 meV in the second, and that gain is counted. One that runs out of steps may have up to 50 meV left. The size correction (after Kumagai and Oba) uses a static permittivity of 7.9 to 8.0 by axis.", "At a charge of 0 or above, the vacancy's holes can bond the anions around it in many ways. So further starting structures brought those anions together, or moved one towards the empty site. The most promising new structures, if any, were also relaxed in r²SCAN, and count where it finds them clearly lower. A still lower one isn't ruled out.", "Each charge's spin was chosen at a k-point that splits degenerate levels, and in PBEsol unless another came close there, so a higher one may be the true one. Only the nearest neighbours are listed, so longer bonds may be left out.", "The remaining notes are on the crystal's structure and ground state.", "r²SCAN puts Cu's and Ag's filled d levels too high, so such a compound's gap is typically 0.6 to 1.1 eV too narrow, and can close."], "caution": "Some of these results are doubtful; see the notes after them.", "structure": {"cell": {"a": 5.609, "c": 11.159}, "sites": [["Cu", "2a", 0, 0, 0], ["Mg", "4d", 0, 0.5, 0.25], ["In", "2b", 0, 0, 0.5], ["S", "8i", 0.2385, 0.2385, 0.1223]], "relaxed_in": "r²SCAN", "starting_structure": "a calculated one, made by putting other elements into a structure from the Materials Project or the Crystallography Open Database and relaxing it with the learned potential PET-OMat"}, "values": {"host_band_gap_eV": 2.4, "stable_charges": [1, 0, -1, -2], "further_charges_may_be_stable": true, "transition_levels": [{"charges": "+1/0", "above_valence_band_eV": null, "below_conduction_band_eV": null}, {"charges": "0/-1", "above_valence_band_eV": null, "below_conduction_band_eV": null}, {"charges": "-1/-2", "above_valence_band_eV": null, "below_conduction_band_eV": null}]}, "ground_state": {"method": "r²SCAN", "program": "our DFT code", "energy_above_hull_meV_per_atom": 28, "magnetic_order": "none"}, "notes_on_the_results": {"notes": ["VASP then ran HSE06 on seven of the defect's structures and on the perfect cell, with the atoms held. Those are the states that were stable in r²SCAN or might become so, and the hybrid hasn't tested any other charge. The valence-band top is the perfect cell's highest level, moved by r²SCAN's step from its k-point to the true top, and the gap of 2.4 eV is HSE06's by our DFT code.", "A hybrid can put a charge's structures and spins in another order than r²SCAN does, and tends to favour bonds between anions. So any other one that r²SCAN had relaxed was to be repeated too, if by r²SCAN's differences of energy it would come within 0.2 eV of being stable in HSE06, within 0.5 eV at a charge that HSE06 hadn't yet run, or within 0.8 eV where it has more such bonds than r²SCAN's choice. That added two runs, at a charge of +1 and 0, but none of them changes the stable states.", "As the Fermi level rises through the gap, the defect's charge goes from +1 to 0, then −1, then −2.", "At a charge of −2, its 4 nearest S (at first 2.44 Å away) move about 0.05 Å inwards. At a charge of −1, with one unpaired electron and 68% of the atoms' spin on one Cu and one S, its 4 nearest S (at first 2.44 Å away) move about 0.05 Å inwards. At a charge of 0, with two unpaired electrons and 77% of the atoms' spin on four Cu and three S, its 4 nearest S (at first 2.44 Å away) move about 0.05 Å inwards. At a charge of +1, with one unpaired electron and 64% of the atoms' spin on one Cu and one S, one S atom nearby moves 1.4 Å towards the site, and then has 1 S at 2.15 Å and 1 Mg at 2.62 Å.", "The study in r²SCAN has these doubts, which the hybrid hasn't tested. With the Fermi level at the valence-band top, In on Mg's site and a distant vacancy of In together may cost less, so there this vacancy may turn into such a pair. With the Fermi level at the conduction-band bottom, Cu on Mg's site and a distant vacancy of Cu together may cost less, so there this vacancy may turn into such a pair.", "The level (+1/0) lies so near the valence-band top that the charge +1 may not be stable. HSE06 often makes so wide a gap too narrow, by a few tenths of an eV or, in the widest, by over 2 eV, so levels may lie further from one edge or both than is given, and one just inside the true gap may be missed.", "Separate calculations, on this crystal or similar ones, suggest that, at a charge of +1, 0, −1 or −2, the vacancy may have a lower structure than this search found, in which an atom of another element has left its own site for the empty one. So the values that this is estimated to change most aren't given, and others may be off by some tenths of an eV. The other values and notes are for the structures that were found, which may persist behind a barrier that wasn't calculated."], "on_the_method": {"known_error": "This sort of defect wasn't checked systematically, but donors' levels deeper than 0.1 eV were 0.3 eV from measured ones on average, and anion vacancies' 0.5 eV."}}, "run_times": {"this_property": ["Our DFT code, r²SCAN single point (8 atoms, 75 k-points): 8 s on 4 vCPUs (AMD EPYC).", "Our DFT code, HSE06 single point (8 atoms, 75 k-points): 22 s on 16 vCPUs (AMD EPYC).", "Our DFT code, r²SCAN single point with band energies (8 atoms, 5×5×5 k-mesh, bands at 4 k-points): 8 s on 4 vCPUs (AMD EPYC).", "Our DFT code, r²SCAN DFPT Γ-point phonons, permittivity and Born charges with their ground state (8 atoms, 5×5×5 k-mesh, further k-points of its own for the field's response): 29 s on 16 vCPUs (AMD EPYC).", "pydefect, finite-size charge corrections, 40 runs: 2 to 3 s each on 4 vCPUs, summing to 97 s.", "Its runs, timed or not, include those on the perfect crystal, and the semilocal search for the defect's structures."]}}